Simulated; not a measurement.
{"formula": "Hg2CdZnS4", "space_group": "I-42m", "property": "Pockels effect", "method": {"name": "r²SCAN perturbation theory for χ⁽²⁾, the Raman tensors, the Born charges and the vibrations at Γ, in a clamped cell at 0 K and at low optical frequency", "program": "The DFT code, with our own scripts for combining those by Veithen, Gonze and Ghosez's formula", "known_error": "In our tests on three crystals whose gaps in r²SCAN are under 1.5 eV, CdSe's r was 0.9 times the measured one, GaAs's 1.4 times, and CuCl's had the wrong sign."}, "notes": ["r is in Voigt's notation, with x, y and z along a, b and c. Symmetry gives the entries that aren't listed, and all change sign in the inverted crystal.", "Each largest value is over all polarisations of the light and directions of the field. The field's sense, which isn't given, is the one that makes r positive, and its parts' signs follow that.", "A field E changes the refractive index n by −n³rE/2.", "The tests that give the known error had no compound of Hg.", "The values leave out spin–orbit coupling."], "caution": "The crystal's structure or ground state is in some doubt; see the notes after the results.", "structure": {"cell": {"a": 5.783, "c": 11.514}, "sites": [["Hg", "4d", 0, 0.5, 0.25], ["Cd", "2a", 0, 0, 0], ["Zn", "2b", 0, 0, 0.5], ["S", "8i", 0.2349, 0.2349, 0.3835]], "relaxed_in": "r²SCAN", "starting_structure": "a calculated one from the Alexandria database"}, "values": {"largest_r_pm_per_V": 11.1, "largest_n3r_pm_per_V": 215, "largest_n3r_over_the_permittivity_along_the_field_pm_per_V": 13.6, "of_the_largest_r": {"light_polarised": "at θ = 48° from z and φ = 45° from x", "field": "at θ = 72° from z and φ = 45° from x", "electrons_part_pm_per_V": 4.16, "ions_part_pm_per_V": 6.92, "clamped_permittivity_along_the_field": 16.1, "vibrations_that_give_most": [{"frequency_cm-1": 36, "part_pm_per_V": 4.26, "kinetic_energy": "38% on Cd, 37% on Hg, 13% on S and 12% on Zn"}, {"frequency_cm-1": 206, "part_pm_per_V": 1.21, "kinetic_energy": "78% on S and 14% on Zn"}]}, "of_the_largest_n3r_over_the_permittivity": {"light_polarised": "at θ = 51° from z and φ = 45° from x", "field": "at θ = 58° from z and φ = 45° from x", "refractive_index": 2.689, "r_pm_per_V": 10.8, "electrons_part_pm_per_V": 4.27, "ions_part_pm_per_V": 6.51, "clamped_permittivity_along_the_field": 15.4, "vibrations_that_give_most": [{"frequency_cm-1": 36, "part_pm_per_V": 3.72, "kinetic_energy": "38% on Cd, 37% on Hg, 13% on S and 12% on Zn"}, {"frequency_cm-1": 206, "part_pm_per_V": 1.06, "kinetic_energy": "78% on S and 14% on Zn"}]}, "r_pm_per_V": {"r41": 10.6, "r63": 6.35}, "electrons_parts_pm_per_V": {"r41": 3.74, "r63": 3.65}, "ions_parts_pm_per_V": {"r41": 6.83, "r63": 2.7}, "refractive_indices_for_light_polarised": {"across c": 2.702, "along c": 2.671}}, "ground_state": {"method": "r²SCAN", "program": "dft", "energy_above_hull_meV_per_atom": 24, "magnetic_order": "none"}, "notes_on_the_results": {"notes": ["The electrons' response keeps r²SCAN's own gap, which is about 0.8 eV on its k-mesh, though a mesh can miss the band edges. The cell is clamped, as above its acoustic resonances, so the part that a piezoelectric strain adds is left out.", "The product n³r is largest for about the same light and field as r.", "The remaining notes are on the crystal's structure and ground state.", "Without spin–orbit coupling, a narrow gap in r²SCAN of a compound of Sb, Te, Hg or Tl can be too wide as well as too narrow."]}, "run_times": {"this_property": ["r²SCAN DFPT Raman tensors and χ⁽²⁾ with their ground state (8 atoms, 4×4×4 k-mesh, 7×7×7 k-mesh for the density and further k-points of its own for the field's response): 3.0 min on 16 vCPUs (AMD EPYC).", "r²SCAN DFPT Γ-point phonons, permittivity and Born charges with their ground state (8 atoms, 200 k-points, further k-points of its own for the field's response): 52 s on 16 vCPUs (AMD EPYC).", "Together these used 61 vCPU-minutes."]}}